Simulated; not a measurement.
{"step": "SiCl2F* → SiClF* + Cl*", "face": "NbSi₂(10-12)", "about": "Part of a network of reactions for the thermal atomic layer deposition of NbSi2 on itself. The slab was cut from the crystal at rev-vdW-DF2's lattice (a = 4.810, c = 6.607 Å), and is 7.6 Å thick, with its lowest 52% of atoms held and Si outermost. In rev-vdW-DF2 it had the lowest surface energy, by only 1 to 3%, of 24 endings of 6 low-index faces that aren't polar, each in its smallest cell, at chemical potentials midway between those of the film's equilibria with its two neighbouring solids. In rev-vdW-DF2's tests of this slab with Cl, CO and an adatom, a finer k-mesh than the energies' moved an energy of adsorption by up to 0.006 eV (0.5%), a wider cell (where the site was the same) by 0.01 eV (1.0%), and more held layers by 0.03 eV (2.5%), where the percentages are of those energies' mean size.", "method": "Plane-wave PAW DFT in our DFT code. rev-vdW-DF2 made the structures and vibrations, from starts that learned potentials proposed, and r²SCAN+rVV10, optB88-vdW and RPBE are single points on those structures. optB88-vdW is close kin to rev-vdW-DF2, so their agreement shows little, and RPBE has no dispersion, so it binds large fragments too weakly. A star marks what is adsorbed. Each fragment is alone in its cell on a clean face, where a film that grows is crowded and rough. Energies are electronic, with no zero-point energy unless they say so. The slab is Nb27Si60, with its lowest 45 atoms held, in a cell of 1.53 nm² by 22.5 Å, with a dipole correction. Its k-mesh is 2×2 shifted for structures and 3×3 shifted for energies, which are extrapolated from a Gaussian smearing of 0.2 eV. Each energy had a search for lower electronic states. rev-vdW-DF2's also tested for a magnet, and the other methods have spin only where it found one. Wavenumbers are with the slab held still, so by the reduced mass the stretch of a bond to one of its atoms is too low, by up to about half where that atom is much the lighter. Reactants and products are each at their lowest found, and apart, from runs that aren't among those timed here. Atoms count as bonded within 1.22 times the sum of their covalent radii plus 0.1 Å, and hollows of different stacking aren't told apart.", "search": "The learned potential PET-MAD began 18 scans and 40 guesses with the bonds half made, and refined the lowest, which it also tried at 24 other places. Another learned potential climbed from 32 copies of the lowest tops. DFT tried 3 of the lowest paths, and a lower one may exist. Moves between sites and conformers are taken to be faster than the step. One calculator jumped between all these structures, which is the likely cause of any warning on its trajectory's energy.", "known_errors": ["Against 15 barriers of small molecules on Ru, Rh, Ir and NiAl, derived from measurements (three are those of functionals that match molecular beams, one of them RPBE), the mean absolute error was 0.41 eV (46% of the mean size) in rev-vdW-DF2, 0.50 (55%) in r²SCAN+rVV10, 0.35 (39%) in optB88-vdW and 0.16 (18%) in RPBE. On average rev-vdW-DF2 put the 7 from the gas 0.56 eV (77%) too low, the 5 splittings on the surface 0.29 eV (31%) too low and the 3 recombinations 0.28 eV (22%) too high. In rev-vdW-DF2, 29 differences between them of over 0.2 eV (0.87 on average) were 58% off, and 86% had the right sign. So rev-vdW-DF2 missed our pass mark (0.2 eV and 25%, with differences under 50% off and 85% right in sign). RPBE met it. Trends between faces are barely tested. No measured case had a halogen, a precursor or a large ligand, or was on Mo or a silicide.", "A random 162 steps were searched again on PET-MAD alone, about three times as hard and from another seed. In rev-vdW-DF2 its top was over 0.1 eV lower (about 14% of a typical barrier) in 24, and that much higher in 11. Only 10 of the lower ones were converged saddles that lead to the products, and those were at most 0.5 eV lower.", "As a test of the program alone, VASP made r²SCAN+rVV10 single points on the same structures for 1099 steps of smaller fragments without spin. Its barriers differed from our DFT code's by a mean 0.004 eV (0.6% of their mean size), and by at most 0.03."], "outcome": "The top is a saddle that was converged on DFT's forces, with a negative curvature along its mode. DFT relaxations from its two sides gave the structures before and after it. Those could stop at 0.05 eV/Å, so either may be a shelf and no true minimum.", "top_above_the_reactants_eV": {"rev-vdW-DF2": 0.13, "r²SCAN+rVV10": 0.15, "optB88-vdW": 0.16, "RPBE": 0.2, "range": "0.07 eV, 44% of their mean size (0.03 eV without RPBE)"}, "reaction_energy_eV": {"rev-vdW-DF2": -0.33, "r²SCAN+rVV10": -0.41, "optB88-vdW": -0.3, "RPBE": -0.38, "range": "0.11 eV, 31% of their mean size (0.11 eV without RPBE)", "signs": "agree"}, "rates": {"about": "By transition-state theory, at kT/h over the highest in free energy of the top and the two sides, with no tunnelling, diffusion or count of equivalent paths. Where two fragments meet, a constant is per site, and is to be multiplied by both coverages. The adsorbate's atoms vibrate harmonically on a rigid slab, with imaginary modes and those under 50 cm⁻¹ raised to that, which understates the entropy of what is loosely bound.", "°C": [200, 300, 400], "forward": {"rev-vdW-DF2_zero_point_change_to_the_top_eV": -0.01, "rev-vdW-DF2_prefactor_over_the_top_at_300_°C_per_s": "2.4e+12", "log10_rate_constant_per_s": {"rev-vdW-DF2": [11.1, 11.4, 11.5], "r²SCAN+rVV10": [10.9, 11.2, 11.4], "optB88-vdW": [10.8, 11.1, 11.3], "RPBE": [10.4, 10.8, 11.0], "range": [0.7, 0.6, 0.5], "range_without_RPBE": [0.3, 0.3, 0.2]}}, "backward": {"rev-vdW-DF2_zero_point_change_to_the_top_eV": -0.01, "rev-vdW-DF2_prefactor_over_the_top_at_300_°C_per_s": "1.9e+12", "log10_rate_constant_per_s": {"rev-vdW-DF2": [7.5, 8.4, 9.0], "r²SCAN+rVV10": [6.4, 7.4, 8.1], "optB88-vdW": [7.4, 8.3, 8.9], "RPBE": [6.2, 7.3, 8.1], "range": [1.3, 1.1, 0.9], "range_without_RPBE": [1.1, 1.0, 0.9]}}}, "in_rev-vdW-DF2": {"apart": {"SiCl2F*": "Si to 1 Nb; Cl to 1 Nb", "Cl*": "Cl to 1 Nb and 1 Si", "SiClF*": "Si to 1 Nb and 1 Si"}, "along_the_path": {"before": {"eV_against_the_top_on_the_structures_mesh": -0.03, "parting_Si2–Cl4_Å": 2.27, "bonded": "Si to 1 Nb; Cl to 1 Nb"}, "top": {"eV_against_the_top_on_the_structures_mesh": 0.0, "parting_Si2–Cl4_Å": 2.44, "bonded": "Si to 1 Nb; Cl to 1 Nb and 1 Si"}, "after": {"eV_against_the_top_on_the_structures_mesh": -0.33, "parting_Si2–Cl4_Å": 3.9, "bonded": "Si to 1 Nb and 1 Si; Cl to 1 Nb and 1 Si"}}, "at_the_top": {"bonds_to_the_slab_Å": {"Si2–Nb(s)": [2.58], "Cl4–Si(s)": [2.6], "Cl4–Nb(s)": [2.68]}, "own_bonds_Å": {"F1–Si2": 1.62, "Si2–Cl3": 2.1, "Si2–Cl4": 2.44}, "bader_charge_e": -0.64, "bader_charges_e": {"F1": -0.86, "Si2": 1.57, "Cl3": -0.72, "Cl4": -0.63}, "work_function_eV": {"clean": 4.98, "with_it": 5.18}, "d_band_centre_of_the_bonded_atoms_when_clean_eV": 0.62, "largest_move_of_a_slab_atom_Å": 0.22, "wavenumbers_cm-1": "59i 45 57 104 128 143 167 187 250 288 478 794", "structure_Å": "F1 0.00 0.00 2.52; Si2 -1.14 -0.36 1.42; Cl3 -2.84 -0.16 2.65; Cl4 -0.74 -2.75 1.70; Nb(s) -0.96 0.04 -1.12; Nb(s) 0.44 -2.86 -0.70; Si(s) -1.92 -4.12 -0.17"}}, "run_times": ["a search for a fragment's poses with the learned potential PET-MAD (91 atoms): 529 s on 16 vCPUs (AMD EPYC).", "a search for a step's saddles with the learned potential PET-MAD (91 atoms): 610 s on 16 vCPUs (AMD EPYC).", "rev-vdW-DF2 search for a saddle and its ends in our DFT code, with the learned potential PET-MAD choosing the steps (91 atoms): 833 s on 16 vCPUs (AMD EPYC).", "rev-vdW-DF2 relaxation of a slab in our DFT code (87 atoms): 33 s on 16 vCPUs (AMD EPYC).", "rev-vdW-DF2 single point on a slab in our DFT code, with a search for lower electronic states, 3 runs (87 to 91 atoms): 16 to 279 s each on 16 vCPUs (AMD EPYC).", "r²SCAN+rVV10 single point on a slab in our DFT code, with a search for lower electronic states, 2 runs (87 to 91 atoms): 126 to 167 s each on 16 vCPUs (AMD EPYC).", "optB88-vdW single point on a slab in our DFT code, with a search for lower electronic states, 2 runs (87 to 91 atoms): 36 to 68 s each on 16 vCPUs (AMD EPYC).", "RPBE single point on a slab in our DFT code, with a search for lower electronic states, 2 runs (87 to 91 atoms): 31 to 52 s each on 16 vCPUs (AMD EPYC).", "searches for saddles and their ends with a learned potential, and not DFT (91 atoms): 26 s on one shared H100.", "rev-vdW-DF2 force constants of an adsorbate by finite differences in our DFT code (91 atoms): 382 s on 16 vCPUs (AMD EPYC)."]}